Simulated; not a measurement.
{"formula": "Ba2ZnSi2O7", "space_group": "C2/c", "property": "point defect", "of": {"defect": "F on O's site", "site": ["O", "8f", 0.1093, 0.1323, 0.1322]}, "method": {"name": "r²SCAN supercell at one k-point, searched from several starting structures in PBEsol, relaxed in VASP, given its energies by single points in our DFT code, corrected for its size, and set against HSE06's band edges", "program": "VASP 6.6.1 for the supercells' structures, with our DFT code for their energies, our DFT code for the band edges and the permittivity, and pydefect 0.10.1 for the correction", "known_error": "Twenty donors' levels were 0.15 eV from measured ones on average, but the seven deeper than 0.1 eV were 0.4 off and the worst 1.4; formation energies were 0.5 eV off for Schottky and Frenkel pairs, nearly all in halides, and a like calculation of neutral oxygen vacancies was 0.8 eV off. All those tests but the oxygen vacancies' had VASP's energies for the supercells, and not our DFT code's. The cells weren't relaxed again in our DFT code, which would usually change the energies only slightly."}, "notes": ["The remaining notes are on the crystal's structure and ground state.", "The gap in r²SCAN is typically 20 to 30% too narrow, by our tests."], "caution": "Some of these results are doubtful; see the notes after them.", "structure": {"cell": {"a": 8.44, "b": 10.74, "c": 8.448, "beta": 111.07}, "sites": [["Ba", "8f", 0.2263, 0.0424, 0.4738], ["Zn", "4e", 0, 0.7416, 0.25], ["Si", "8f", 0.1141, 0.2816, 0.1371], ["O", "4e", 0, 0.3333, 0.25], ["O", "8f", 0.0286, 0.3525, 0.9555], ["O", "8f", 0.1093, 0.1323, 0.1322], ["O", "8f", 0.199, 0.1573, 0.7649]], "relaxed_in": "r²SCAN", "starting_structure": "a measured one from the Crystallography Open Database"}, "values": {"host_band_gap_eV": 5.92, "stable_charges": null, "transition_levels": [{"charges": "+1/0", "above_valence_band_eV": null, "below_conduction_band_eV": null}, {"charges": "0/-1", "above_valence_band_eV": null, "below_conduction_band_eV": null}], "formation_energy_with_fermi_level_at_valence_band_top_eV": {"+1": -2.5, "0": null, "-1": 7.42}, "formation_energy_with_fermi_level_in_mid_gap_eV": 0.46, "growth_for_these_energies": {"favours_the_defect": "most", "chemical_potentials_from_elements_at_0_K_eV": {"F": -4.37, "O": -3.39}, "in_equilibrium_with": ["elemental Zn", "solid BaF₂ from the Materials Project", "solid BaSi₂O₅ from the Materials Project"]}, "unpaired_electrons": {"+1": 0, "0": 1, "-1": 0}}, "ground_state": {"method": "r²SCAN", "program": "our DFT code", "energy_above_hull_meV_per_atom": 0, "magnetic_order": "none"}, "notes_on_the_results": {"notes": ["Charges from +1 to −1 were calculated, in a supercell of 72 atoms whose images lie 9.6 Å apart. There, at one mean-value k-point, away from Γ, VASP relaxed 13 defect structures with PBEsol, and then, with r²SCAN, the best at each charge that the defect held. A relaxation stops, often at its first step in the second functional, once it is predicted to gain under 4 meV more in the first or 8 meV in the second, and that gain is counted. One that runs out of steps may have up to 50 meV left. The size correction (after Kumagai and Oba) uses a static permittivity of 7.6 to 9.8 by axis. Of three sites it is on the one that is lowest at a charge of +1, by 0.24 and 1.21 eV in PBEsol. Its other charges were started only there, and on another site its levels may differ. Of the four sites that O has, only three were calculated.", "Aligned by the mean electrostatic potential, HSE06's valence-band top lies 0.87 eV below r²SCAN's, and its conduction-band bottom 0.30 eV above r²SCAN's, whose gap is 4.74 eV with the supercell's settings. Unless it is said below, a deep level stays put while those edges move, so its depth changes by that edge's shift.", "The formation energies and levels are from single points in our DFT code with r²SCAN, at the same k-point, on the structures that VASP relaxed: the perfect cell's and the defect's at charges of +1, 0 and −1, and also as the trapped electron distorts it. The elements' energies are our DFT code's too, as the chemical potentials are. The structures, the spins, the orbitals that decide which states count and the relaxation that follows a capture are VASP's. So are r²SCAN's own gap and band edges above.", "At a charge of +1, it has 1 Si at 1.66 Å, where O had 1 Si at 1.60 Å. At a charge of −1, it has 3 Ba at 2.41 to 2.55 Å and 2 O at 2.46 to 2.88 Å, where O had 1 Si at 1.60 Å and 1 Ba at 2.69 Å (of which 1 Si is now 3.08 Å away), and lies 1.5 Å off the site. At a charge of 0 the defect has the localised electron. 30% of its orbital is on one Si, with 30% in all on two O and 15% on one F nearby. The Si's 3 bonds to O, of 1.59 to 1.62 Å, lengthen by between 0.05 and 0.09 Å, and its bond to F, of 1.66 Å, lengthens by 0.32 Å. The Si moves 0.27 Å relative to those neighbours.", "The following capture's numbers are only for information, and aren't settled, since the energy of one of its two charges isn't. At a charge of 0 the defect can capture a hole from the valence-band top, which frees 4.88 eV. The atoms then move, by 4.3 amu^½ Å in mass-weighted distance, and give 2.83 eV to phonons, so the emission peaks at 2.05 eV. Of that relaxation, 0.38 eV is the correction for the cell's size, mostly for the ions' polarisation beyond it. The motion and its forces are only those within the cell. By the forces that set off that motion, the phonons' mean energy is 50 meV, and so the Huang–Rhys factor is 56. That makes the band 0.89 eV wide at half its height in the cold, and 1.03 eV at 300 K. The two states' parabolas cross 0.37 eV up, which is the classical barrier to capture without light. Any error in HSE06's gap passes into these energies.", "At a charge of 0 the electron is loosely trapped. In our tests such ones came out up to 1.1 eV deeper than in HSE06, so that charge's energy and levels aren't settled.", "These numbers aren't settled, and are only for information. The charges that came out stable are +1, 0 and −1. With the Fermi level at the valence-band top, the formation energy came out at 2.37 eV at a charge of 0. A localised carrier's energy is from an orbital of the distorted cell without it, and moves with its band edge from r²SCAN to HSE06. Counted from the valence-band top, the runs put the level (+1/0) at 4.88 eV and the level (0/−1) at 5.05 eV.", "F₂ and O₂ are taken as no richer than at 1000 K and 1 bar, and all else is at 0 K. With the Fermi level less than 2.50 eV above the valence-band top its energy is below zero, so it would form until it had pushed the Fermi level back.", "Only the nearest neighbours are listed, so longer bonds may be left out. HSE06 often makes so wide a gap too narrow, by a few tenths of an eV or, in the widest, by over 2 eV, so levels may lie further from one edge or both than is given, and one just inside the true gap may be missed. The edges' error also passes into the formation energies of charged states, and of those with a shallow or localised carrier."]}, "run_times": {"this_property": ["Our DFT code, r²SCAN single point (24 atoms, 30 k-points): 13 s on 4 vCPUs (AMD EPYC).", "Our DFT code, HSE06 single point with band energies (24 atoms, 18 k-points, bands at 1 k-point): 77 s on 16 vCPUs (AMD EPYC).", "Our DFT code, r²SCAN single point with band energies (24 atoms, 63 k-points, bands at 4 k-points): 9 s on 16 vCPUs (AMD EPYC).", "Our DFT code, r²SCAN DFPT Γ-point phonons, permittivity and Born charges with their ground state (24 atoms, 30 k-points, further k-points of its own for the field's response): 55 s on 16 vCPUs (Intel Xeon).", "pydefect, finite-size charge corrections, 20 runs: 2 to 5 s each on 4 vCPUs, summing to 64 s.", "Our DFT code, r²SCAN single point, 5 runs (72 atoms, 1 k-point): from 21 s to 1.9 min (spin-polarised) on 4 vCPUs (Intel Xeon), summing to 5.0 min.", "Our DFT code, r²SCAN single point with band energies (24 atoms, 63 k-points, bands at 13 k-points): 60 s on 4 vCPUs (Intel Xeon).", "Its runs, timed or not, include those on the perfect crystal, and any on an element, but not those behind its hull of competing phases."]}}